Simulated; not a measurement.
{"formula": "Ra4CaCu2O6(CO3)", "space_group": "Amm2", "property": "band gap", "method": {"name": "HSE06, without phonons or spin–orbit coupling, but for the values that name the coupling", "program": "dft", "known_error": "We have no test on such crystals, and in our one test on a compound with trivalent Cu, Ag or Au, the mixed-valent AgO, HSE06's gap was a few tenths of an eV narrower than the measured one, though it often overstates other metals' gaps between d levels."}, "notes": ["If this gap lies between the filled and the empty d levels of Cu, HSE06 may overstate it, since in pyrite it sets such levels over 1 eV farther apart than GW does (Zhang and Jiang, 2021, Front. Chem. 9, 747972).", "The change that spin–orbit coupling makes to the gap is from HSE06 made self-consistent with it.", "Coordinates of k are in the reciprocal axes of the conventional cell.", "The remaining notes are on the crystal's structure and ground state.", "Nearly all the compounds of Ra from which the hull is built are copies of like elements' compounds, so a missing competing phase is likelier than usual."], "caution": "Some of these results are doubtful; see the notes after them.", "values": {"band_gap_eV": 1.94, "gap_type": "indirect", "valence_top_at": "zone-boundary point k = (0.5, 0, 0)", "conduction_bottom_at": "zone-boundary point k = (0.5, 0, 1)", "least_direct_gap_eV": 2.22, "least_direct_gap_at": "zone-boundary point k = (0.5, 0, 0)", "band_gap_with_spin_orbit_eV": 1.91, "least_direct_gap_with_spin_orbit_eV": 2.19}, "structure": {"cell": {"a": 8.304, "b": 8.18, "c": 8.409}, "sites": [["Ra", "8f", 0.2376, 0.2471, 0], ["Ca", "2a", 0, 0, 0.2545], ["Cu", "2a", 0, 0, 0.7506], ["Cu", "2b", 0.5, 0, 0.2647], ["C", "2b", 0.5, 0, 0.7803], ["O", "2a", 0, 0, 0.5305], ["O", "2a", 0, 0, 0.9729], ["O", "2b", 0.5, 0, 0.9343], ["O", "4c", 0.2826, 0, 0.2617], ["O", "4c", 0.3644, 0, 0.7061], ["O", "4d", 0, 0.2241, 0.7508]], "relaxed_in": "r²SCAN", "starting_structure": "a guess, made by putting other elements into another crystal's structure, with its cell estimated from like compounds, by learned potentials and a fit to DFT's volumes"}, "ground_state": {"method": "r²SCAN", "program": "dft", "energy_above_hull_meV_per_atom": 0, "band_gap_eV": 0.45, "band_gap_with_spin_orbit_eV": 0.43, "magnetic_order": "none"}, "notes_on_the_results": {"notes": ["In hindsight, the test on AgO probably shows no error of HSE06's."]}, "run_times": {"this_property": ["HSE06 single point with band energies (17 atoms, 64 k-points, bands at 1 k-point): 40 s on 32 vCPUs (Intel Xeon).", "HSE06 single point with band energies (17 atoms, 16 k-points, bands at 2 k-points): 33 s on 16 vCPUs (Intel Xeon).", "HSE06+SOC single point with band energies (17 atoms, 16 k-points, bands at 2 k-points): 16 min on 32 vCPUs (Intel Xeon).", "Together these used 8.8 vCPU-hours."]}}